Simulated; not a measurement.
{"material": "amorphous Zr₆₅Ba₁₉Ti₁₆ oxide", "nominal_atomic_percent": {"Ba": 6.76, "O": 64.41, "Ti": 5.69, "Zr": 23.13}, "how_its_cells_were_made": "The learned potential PET-MAD-S 1.6 cooled 6 melts of about 99 atoms (starting temperature 3800 to 4300 K) at 84 to 95 K/ps, with its pressure corrected to DFT's, to 45% of their starting temperature, and then to 300 K in a few ps. VASP, in r²SCAN+rVV10 without spin, then relaxed each glass's atoms and volume at 0 K. Springs kept the hot anions from pairing. So fast a quench leaves more disorder than a real glass has, and the composition may really crystallise or unmix.", "cell": "Number 2 of 6. One cell's values scatter about the glass's.", "atoms_in_the_cell": {"Ba": 7, "O": 63, "Ti": 5, "Zr": 23}, "structure": {"method": "A learned potential's quench, last relaxed in r²SCAN+rVV10 by our DFT code.", "cubic_cell_side_angstrom": 11.093, "positions_angstrom": {"Ba": [[8.81, 6.5, 4.25], [2.31, 9.82, 6.22], [4.84, 8.62, 10.3], [6.14, 1.08, 7.33], [8.67, 10.66, 0.68], [0.66, 7.8, 1.27], [4.97, 4.5, 5.13]], "O": [[0.57, 10.57, 9.93], [1.22, 6.76, 9.94], [9.29, 4.09, 9.01], [2.55, 9.28, 3.31], [8.98, 1.17, 2.77], [10.98, 9.85, 7.52], [2.27, 3.13, 6.1], [4.01, 3.65, 0.59], [2.59, 9.65, 0.44], [5.11, 10.13, 3.48], [9.95, 8.59, 10.37], [7.33, 3.3, 5.95], [1.42, 7.53, 7.32], [7.02, 6.07, 6.15], [1.99, 5.26, 1.35], [0.23, 2.46, 7.7], [1.66, 3.54, 9.91], [6.28, 3.11, 11.02], [5.81, 0.67, 1.47], [10.8, 5.79, 2.67], [8.1, 5.95, 1.76], [3.88, 4.73, 7.95], [3.08, 6.48, 3.44], [1.33, 0.59, 4.66], [4.41, 10.97, 9.59], [6.75, 9.6, 6.59], [9.9, 2.05, 5.16], [2.8, 1.16, 0.13], [2.48, 9.15, 8.97], [3.84, 6.02, 10.28], [0.67, 3.25, 3.98], [4.42, 7.5, 7.89], [0.83, 5.56, 5.32], [5.96, 5.53, 0.39], [6.96, 8.15, 3.04], [8.56, 3.48, 0.67], [6.86, 0.59, 4.53], [4.31, 2.61, 9.18], [6.79, 3.4, 8.54], [0.13, 10.49, 2.26], [8.76, 9.56, 4.82], [9.73, 4.87, 6.38], [4.44, 1.72, 5.05], [1.21, 1.75, 2.09], [9.84, 5.95, 11.07], [3.55, 0.99, 2.77], [8.6, 3.98, 3.14], [5.67, 5.47, 2.82], [1.15, 4.96, 7.91], [7.29, 8.07, 0.15], [6.9, 0.9, 9.96], [8.01, 8.3, 8.21], [8.94, 0.32, 7.54], [6.23, 2.73, 3.15], [10.05, 7.73, 6.16], [9.68, 1.35, 10.06], [5.23, 8.05, 5.2], [0.0, 3.84, 0.62], [4.7, 7.59, 1.54], [10.16, 6.58, 8.53], [3.11, 3.83, 3.18], [6.86, 6.02, 8.81], [2.13, 0.86, 8.29]], "Ti": [[11.07, 6.44, 6.81], [9.75, 4.75, 1.47], [6.68, 7.07, 1.59], [5.34, 0.94, 3.26], [2.51, 10.86, 9.82]], "Zr": [[8.58, 7.19, 9.85], [7.93, 4.65, 7.4], [2.02, 3.1, 0.77], [6.86, 4.07, 1.75], [2.13, 10.84, 1.93], [5.04, 1.4, 10.83], [8.09, 2.6, 10.0], [11.08, 4.89, 9.72], [6.77, 9.62, 4.55], [4.0, 5.54, 1.47], [10.85, 1.14, 3.4], [8.06, 2.33, 4.26], [2.49, 2.96, 8.15], [0.5, 8.61, 9.07], [10.73, 0.7, 8.5], [6.23, 7.59, 7.15], [5.24, 4.5, 9.7], [2.64, 2.11, 4.26], [2.79, 6.36, 8.53], [0.11, 3.49, 5.97], [4.2, 8.22, 3.42], [9.01, 9.53, 6.8], [1.5, 5.12, 3.46]]}}, "density": {"method": "The volume that VASP's r²SCAN+rVV10 gave after the learned potential's quench.", "known_error": "It was 4% from the measured density (root mean square) in 45 oxide glasses and dense films.", "g_per_cm3": 5.24}, "thermal_conductivity": {"method": "Calculated by the harmonic theory of Allen and Feldman, in r²SCAN+rVV10 without spin, by our plane-wave PAW DFT code. That relaxed the cell's atoms again at its volume, to 0.003 eV/Å, and found its force constants by perturbation theory, at 500 eV and Γ. They were interpolated to 4×4×4 wavevectors, with the long-ranged forces of the Born charges. A mode's diffusivity sums its couplings to the others by the heat flux, and we gave that sum's delta function a Gaussian's standard deviation of 1.1 meV, which is four spacings of the lower half of the modes. The modes have Bose–Einstein statistics, and the structure is frozen at every temperature. Anharmonicity, the long free paths of sound waves, any electrons' heat and a film's interfaces are left out.", "known_error": "It usually reads low, and it failed its check on films. For about 55 bulk oxide glasses at room temperature, it gave a median 0.8 of the measured value, and 0.65 to 1.1 for eight in ten. About a quarter of those were measured as diffusivities, which we multiplied by our own heat capacities. For 19 oxide and nitride films the median was 0.8 too, but that range was 0.5 to 1.6, and it predicted the changes between one laboratory's films no better than assuming none. In–Zn and In–Ga–Zn oxides read 0.45 to 0.75, and no oxide of Hf or Zr could be checked. Other temperatures are nearly unchecked, and the cold values can be much lower still, as Si₃N₄'s was at 100 K.", "at_300_k_w_per_m_k": 0.844, "along_x_y_and_z_at_300_k_w_per_m_k": [0.914, 0.788, 0.83], "by_temperature_w_per_m_k": {"100 K": 0.409, "150 K": 0.578, "200 K": 0.7, "250 K": 0.785, "300 K": 0.844, "400 K": 0.917, "500 K": 0.956, "600 K": 0.98}}, "dielectric_response": {"method": "Perturbation theory in r²SCAN+rVV10 by our DFT code, on a shifted 2×2×2 mesh, with the ions' part from the harmonic modes at Γ. One soft mode can dominate that part in a cell.", "known_error": "These weren't themselves checked against measurements. In 356 oxide cells both constants were a median 2% above those of a method in VASP, whose static constant erred by about 25% against measured oxides. That one was 1.6 to 1.8 times too high for five of nine films with much La or Zr, and only 0.4 to 0.6 of the four highest measured constants, those of Nb₂O₅, SrTa₂O₆, LaLuO₃ and a bismuth borate.", "electronic_dielectric_constant": 4.39, "static_dielectric_constant": 22.5, "mean_born_charges_e": {"Ba": 2.84, "O": -2.53, "Ti": 5.09, "Zr": 4.96}}, "run_times": ["r²SCAN+rVV10 relaxation, perturbation theory with a field and Allen–Feldman sums in our DFT code (98 atoms): 605 s on 16 vCPUs (AMD EPYC)."]}